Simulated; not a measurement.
{"step": "CH3C(C)NCCH* → CH3C(C)NC* + CH*", "face": "CoSi(100)", "about": "Part of a network of reactions for the thermal atomic layer deposition of CoSi on itself. The slab was cut from the crystal at rev-vdW-DF2's lattice (a = 4.419 Å), and is 7.5 Å thick, with its lowest 50% of atoms held and Co and Si outermost. In rev-vdW-DF2 it had the lowest surface energy, by only 1 to 3%, of 29 endings of 6 low-index faces that aren't polar, each in its smallest cell, at chemical potentials midway between those of the film's equilibria with its two neighbouring solids. In rev-vdW-DF2's tests of this slab with Cl, CO and an adatom, a finer k-mesh than the energies' moved an energy of adsorption by up to 0.008 eV (0.5%), a wider cell (where the site was the same) by 0.005 eV (0.3%), and more held layers by 0.01 eV (0.7%), where the percentages are of those energies' mean size. The clean slab has no moment in rev-vdW-DF2, but r²SCAN+rVV10 has a magnetic state that is 20 meV an atom lower, which isn't used.", "method": "Plane-wave PAW DFT in our DFT code. rev-vdW-DF2 made the structures and vibrations, from starts that learned potentials proposed, and r²SCAN+rVV10, optB88-vdW and RPBE are single points on those structures. optB88-vdW is close kin to rev-vdW-DF2, so their agreement shows little, and RPBE has no dispersion, so it binds large fragments too weakly. A star marks what is adsorbed. Each fragment is alone in its cell on a clean face, where a film that grows is crowded and rough. Energies are electronic, with no zero-point energy unless they say so. The slab is Co48Si48, with its lowest 48 atoms held, in a cell of 1.17 nm² by 25 Å, with a dipole correction. Its k-mesh is 2×2 shifted for structures and 3×3 for energies, which are extrapolated from a Gaussian smearing of 0.2 eV. Each energy had a search for lower electronic states. rev-vdW-DF2's also tested for a magnet, and the other methods have spin only where it found one. Wavenumbers are with the slab held still, so by the reduced mass the stretch of a bond to one of its atoms is too low, by up to about half where that atom is much the lighter. Reactants and products are each at their lowest found, and apart, from runs that aren't among those timed here. Atoms count as bonded within 1.22 times the sum of their covalent radii plus 0.1 Å, and hollows of different stacking aren't told apart.", "search": "The learned potential PET-MAD began 18 scans and 40 guesses with the bonds half made, and refined the lowest, which it also tried at 24 other places. Another learned potential climbed from 32 copies of the lowest tops. DFT tried 2 of the lowest paths, and a lower one may exist. Moves between sites and conformers are taken to be faster than the step. One calculator jumped between all these structures, which is the likely cause of any warning on its trajectory's energy.", "known_errors": ["Against 15 barriers of small molecules on Ru, Rh, Ir and NiAl, derived from measurements (three are those of functionals that match molecular beams, one of them RPBE), the mean absolute error was 0.41 eV (46% of the mean size) in rev-vdW-DF2, 0.50 (55%) in r²SCAN+rVV10, 0.35 (39%) in optB88-vdW and 0.16 (18%) in RPBE. On average rev-vdW-DF2 put the 7 from the gas 0.56 eV (77%) too low, the 5 splittings on the surface 0.29 eV (31%) too low and the 3 recombinations 0.28 eV (22%) too high. In rev-vdW-DF2, 29 differences between them of over 0.2 eV (0.87 on average) were 58% off, and 86% had the right sign. So rev-vdW-DF2 missed our pass mark (0.2 eV and 25%, with differences under 50% off and 85% right in sign). RPBE met it. Trends between faces are barely tested. No measured case had a halogen, a precursor or a large ligand, or was on Mo or a silicide.", "A random 162 steps were searched again on PET-MAD alone, about three times as hard and from another seed. In rev-vdW-DF2 its top was over 0.1 eV lower (about 14% of a typical barrier) in 24, and that much higher in 11. Only 10 of the lower ones were converged saddles that lead to the products, and those were at most 0.5 eV lower.", "As a test of the program alone, VASP made r²SCAN+rVV10 single points on the same structures for 1099 steps of smaller fragments without spin. Its barriers differed from our DFT code's by a mean 0.004 eV (0.6% of their mean size), and by at most 0.03."], "outcome": "The top is a saddle that was converged on DFT's forces, with a negative curvature along its mode. DFT relaxations from its two sides gave the structures before and after it. Those could stop at 0.05 eV/Å, so either may be a shelf and no true minimum.", "top_above_the_reactants_eV": {"rev-vdW-DF2": 1.3, "r²SCAN+rVV10": 1.3, "optB88-vdW": 1.3, "RPBE": 1.41, "range": "0.11 eV, 8% of their mean size (0.00 eV without RPBE)"}, "reaction_energy_eV": {"rev-vdW-DF2": 0.13, "r²SCAN+rVV10": 0.1, "optB88-vdW": 0.14, "RPBE": 0.18, "range": "0.08 eV, 58% of their mean size (0.04 eV without RPBE)", "signs": "agree"}, "rates": {"about": "By transition-state theory, at kT/h over the highest in free energy of the top and the two sides, with no tunnelling, diffusion or count of equivalent paths. Where two fragments meet, a constant is per site, and is to be multiplied by both coverages. The adsorbate's atoms vibrate harmonically on a rigid slab, with imaginary modes and those under 50 cm⁻¹ raised to that, which understates the entropy of what is loosely bound.", "°C": [200, 300, 400], "forward": {"rev-vdW-DF2_zero_point_change_to_the_top_eV": -0.07, "rev-vdW-DF2_prefactor_over_the_top_at_300_°C_per_s": "1.5e+13", "log10_rate_constant_per_s": {"rev-vdW-DF2": [-0.1, 2.3, 4.0], "r²SCAN+rVV10": [0.0, 2.3, 4.0], "optB88-vdW": [0.0, 2.4, 4.0], "RPBE": [-1.2, 1.4, 3.2], "range": [1.2, 1.0, 0.8], "range_without_RPBE": [0.1, 0.1, 0.0]}}, "backward": {"rev-vdW-DF2_zero_point_change_to_the_top_eV": -0.03, "rev-vdW-DF2_prefactor_over_the_top_at_300_°C_per_s": "2.4e+13", "log10_rate_constant_per_s": {"rev-vdW-DF2": [1.2, 3.3, 4.9], "r²SCAN+rVV10": [0.9, 3.1, 4.6], "optB88-vdW": [1.3, 3.5, 5.0], "RPBE": [0.5, 2.8, 4.4], "range": [0.8, 0.7, 0.6], "range_without_RPBE": [0.4, 0.4, 0.4]}}}, "in_rev-vdW-DF2": {"apart": {"CH3C(C)NCCH*": "C to 2 Co and 2 Si; C to 1 Co; C to 1 Co and 1 Si", "CH*": "C to 2 Co and 2 Si", "CH3C(C)NC*": "C to 1 Co (×2); C to 2 Co and 1 Si"}, "along_the_path": {"before": {"eV_against_the_top_on_the_structures_mesh": -1.28, "parting_C8–C9_Å": 1.39, "bonded": "C to 2 Co and 2 Si; C to 1 Co; C to 1 Co and 1 Si"}, "top": {"eV_against_the_top_on_the_structures_mesh": 0.0, "parting_C8–C9_Å": 1.98, "bonded": "C to 2 Co and 2 Si; C to 1 Co; C to 1 Co and 2 Si"}, "after": {"eV_against_the_top_on_the_structures_mesh": -0.75, "parting_C8–C9_Å": 2.99, "bonded": "C to 2 Co and 2 Si (×2); C to 1 Co"}}, "at_the_top": {"bonds_to_the_slab_Å": {"C1–Si(s)": [1.81, 1.96], "C1–Co(s)": [2.15, 2.31], "C8–Co(s)": [1.71], "C9–Si(s)": [1.85, 2.02], "C9–Co(s)": [2.02]}, "own_bonds_Å": {"C1–C2": 1.43, "C2–C3": 1.5, "C2–N7": 1.36, "N7–C8": 1.25}, "bader_charge_e": -2.82, "bader_charges_e": {"C1": -1.48, "C2": 0.49, "C3": 0.03, "N7": -1.29, "C8": 0.57, "C9": -1.32}, "work_function_eV": {"clean": 4.79, "with_it": 4.4}, "d_band_centre_of_the_bonded_atoms_when_clean_eV": -1.15, "largest_move_of_a_slab_atom_Å": 0.34, "wavenumbers_cm-1": "457i 56 78 150 182 212 316 387 405 477 522 532 598 603 723 776 921 923 982 995 1241 1284 1347 1407 1429 1567 2932 2983 3037 3065", "structure_Å": "C1 0.00 0.00 0.72; C2 -0.19 -0.33 2.10; C3 0.14 0.61 3.22; H4 -0.76 0.82 3.81; H5 0.87 0.13 3.90; H6 0.56 1.55 2.85; N7 -0.74 -1.52 2.45; C8 -1.00 -2.39 1.59; C9 -2.74 -3.05 0.92; H10 -3.08 -3.54 1.84; Co(s) -1.70 -0.30 -0.82; Si(s) 0.41 -1.28 -0.70; Si(s) -0.10 1.68 0.04; Co(s) 2.00 0.31 -0.01; Co(s) -0.95 -2.99 -0.01; Si(s) -2.76 -4.35 -0.61; Si(s) -3.40 -1.53 0.10"}}, "run_times": ["a search for a fragment's poses with the learned potential PET-MAD (106 atoms): 1,301 s on 16 vCPUs (Intel Xeon).", "a search for a step's saddles with the learned potential PET-MAD (106 atoms): 733 s on 16 vCPUs (Intel Xeon).", "rev-vdW-DF2 search for a saddle and its ends in our DFT code, with the learned potential PET-MAD choosing the steps (106 atoms): 1,614 s on 16 vCPUs (AMD EPYC).", "rev-vdW-DF2 relaxation of a slab in our DFT code (96 atoms): 26 s on 16 vCPUs (AMD EPYC).", "rev-vdW-DF2 single point on a slab in our DFT code, with a search for lower electronic states, 3 runs (96 to 106 atoms): 18 to 437 s each on 16 vCPUs (AMD EPYC).", "r²SCAN+rVV10 single point on a slab in our DFT code, with a search for lower electronic states, 2 runs (96 to 106 atoms): 173 to 769 s each on 16 vCPUs (AMD EPYC, Intel Xeon).", "optB88-vdW single point on a slab in our DFT code, with a search for lower electronic states, 2 runs (96 to 106 atoms): 42 to 121 s each on 16 vCPUs (AMD EPYC, Intel Xeon).", "RPBE single point on a slab in our DFT code, with a search for lower electronic states, 2 runs (96 to 106 atoms): 36 to 61 s each on 16 vCPUs (AMD EPYC).", "searches for saddles and their ends with a learned potential, and not DFT (106 atoms): 8 s on one shared H100.", "rev-vdW-DF2 force constants of an adsorbate by finite differences in our DFT code, 2 runs (106 atoms): 1,209 to 1,292 s each on 16 vCPUs (Intel Xeon)."]}